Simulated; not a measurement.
{"formula": "CsGdW2O8", "space_group": "P-3m1", "property": "magnetocrystalline anisotropy and orbital moments", "method": {"name": "r²SCAN with spin–orbit coupling, in the projected form, by second variation, and then self-consistently", "program": "dft", "known_error": "On insulators of Gd and Eu in our tests, the results that passed our checks missed the measured anisotropy by up to 0.4 meV for each such atom. r²SCAN has no unique form for spins that can tilt. On 60 random magnets with small cells, in the DFT code but with older PAW data and coarser k-meshes, the spin–orbit part in its multicollinear form, which we trust less, differed from the projected form's by a median of 21%, and had the other sign for 6."}, "notes": ["These values belong to the calculated collinear order, which may well not be the real one, and another order would have others.", "A half-filled f shell has next to no orbital moment, so its own anisotropy is small. In our tests on gadolinium and on compounds of it and of europium, the results that passed our checks missed the measured anisotropy by up to 0.4 meV for each such atom in insulators, in r²SCAN, and by up to 1.8 in metals, in PBEsol.", "The anisotropy is for 0 K, and includes the dipolar energy. We haven't tested the orbital moments against measurements.", "The remaining notes are on the crystal's structure and ground state.", "In a wide-gap oxide of Ti, V, Nb, Ta, Mo or W, the gap in r²SCAN is typically 0 to 15% below the measured edge of absorption, by our tests.", "r²SCAN can choose the wrong magnetic order, or give one to a crystal that really has none."], "caution": "Some of these results are doubtful; see the notes after them.", "values": {"anisotropy_constant_MJ_per_m3": -0.16, "anisotropy_energy_meV_per_magnetic_atom": -0.26, "easy_plane_at_right_angles_to": "c", "direction_is_clear_of_the_known_error": false, "spin_magnetisation_T": 0.31, "orbital_moments_μB": {"spins along c": {"Gd": 0.015}, "spins along a": {"Gd": 0.015}}}, "structure": {"cell": {"a": 6.072, "c": 8.232}, "sites": [["Cs", "1a", 0, 0, 0], ["Gd", "1b", 0, 0, 0.5], ["W", "2d", "1/3", "2/3", 0.261], ["O", "2d", "1/3", "2/3", 0.0499], ["O", "6i", 0.172, 0.828, 0.3307]], "relaxed_in": "r²SCAN", "starting_structure": "a calculated one from the Open Quantum Materials Database"}, "ground_state": {"method": "r²SCAN", "program": "dft", "energy_above_hull_meV_per_atom": 32, "magnetic_order": "ferromagnetic", "kind_of_order_is_decided_in_this_method": false}, "notes_on_the_results": {"notes": ["Spin–orbit coupling is added to the collinear state by second variation, and then self-consistently. In r²SCAN the spin moments within atomic spheres are Gd 6.85 μB. Without spin–orbit coupling, and on a rough k-mesh, the gap is about 5.1 eV. With the coupling, the narrowest in the self-consistent runs is 4.96 eV.", "The spins come out lying in the plane at right angles to c. Along c they cost 0.258 meV per magnetic atom more, so K = −0.157 MJ/m³. K is less than semilocal functionals can miss by for half-filled f shells, so which direction is easier isn't settled.", "In meV per magnetic atom, the energy along a less that along c is made of −0.228 from spin–orbit coupling in second variation, +0.004 from making it self-consistent and −0.033 from the dipolar fields between the atoms (without a sample's shape). Half the change in each element's spin–orbit energy is Cs +0.002, Gd −0.114, W −0.103, O −0.002. That splits what two elements cause together equally between them, and would add up to the first part if second order were exact.", "Orbital moments are means over a site's atoms, projected on orthogonalised (Löwdin) atomic orbitals, in second variation, and positive where parallel to the atom's spin.", "The anisotropy field 2|K|/M would be 1.27 T, but no field, magnetic hardness or energy product is given as a value, since K's sign isn't settled.", "The dipolar part is summed over the spin density of the run without spin–orbit coupling. It leaves out each atom's field on itself, taking an atom to be all the points that lie nearest to it. With touching spheres as the atoms, it would be −0.034 meV per magnetic atom, in place of −0.033.", "In its projected form, r²SCAN sees the spin density only along the direction that is being tested, so a tilt of the spins away from that direction has no exchange field.", "The finest k-mesh has 288 points, with a smearing of 0.05 eV. The directions are compared by their free energies at that smearing. The PAW data and the cutoff, of 594 eV, are the defaults of the DFT code.", "The remaining notes are on the crystal's structure and ground state.", "The crystal lies 32 meV per atom above another structure of this formula, one from the Materials Project in space group C2/c.", "The magnetic order is undecided, since the lowest states are too close to rank with confidence.", "The gap depends on the order: in r²SCAN and on the same k-points, another state, with opposed spins and no net moment, has a gap that is 0.08 eV wider."]}, "run_times": {"this_property": ["r²SCAN single point (12 atoms, 36 k-points, spin-polarised): 10 s on 8 vCPUs (Intel Xeon).", "NumPy and SciPy, dipolar sum over the spin density: 9 s on 8 vCPUs (Intel Xeon).", "r²SCAN single point with force-theorem magnetic anisotropy, continued from the converged state, 2 runs (12 atoms, 36 k-points, spin-polarised): 19 s and 53 s (288-point k-mesh for the non-self-consistent bands) on 8 vCPUs (Intel Xeon).", "r²SCAN+SOC single point, 2 runs (12 atoms, 288 k-points, non-collinear): 52 s to 2.0 min each on 8 vCPUs (Intel Xeon).", "Together these used 35 vCPU-minutes."]}}